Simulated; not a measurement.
{"formula": "Y2FeZn", "space_group": "P4/mmm", "property": "orbital make-up of the electronic states", "method": {"name": "r²SCAN, with Löwdin's projections of the states", "program": "our DFT code", "known_error": "In our tests on 61 crystals, our DFT code and VASP agreed within 0.05 eV on a centre and 1 point on a share nine times in ten, but another choice of orbitals often changes a share by 10 to 60% of itself, and typically moves a centre by 0.1 eV, or by 0.3 for an early metal's d and 0.7 for a metal's p."}, "notes": ["Our DFT code projects the states on free atoms' orbitals, made orthogonal by Löwdin's method, and our own script averages over energy, so counts and shares are approximate.", "A shell's centre is the mean energy of the middle 80% of its filled states, over all its element's atoms, and its marks are the means around their 10% and 90% points. Its count includes its share of the bonds, so a formally empty shell has one too.", "In our tests against measurement (in arXiv:1505.05245 and arXiv:2007.11150), r²SCAN put the d states of Zn and Cd 1.6 to 3.2 eV too high.", "Energies are from the Fermi level, and states are counted down to −12 eV, or −17 for Y 4d and Zn 3d. A shell may have gaps between its marks, so its centre is a mean and needn't be a level. Weight in a distant band can pull a mark far out, and the centre too.", "Densities of states are of both spins, and are converged to about 5%, except beside narrow peaks and in dips. Those at the Fermi level are averaged over about 0.1 eV, so beside a steep edge they take in its tail.", "The rest of the states lies in shells that aren't named, such as most elements' outer s, or in no orbital, as between the atoms. Most metals' empty p shells aren't projected on, so their neighbours' counts and shares take in part of that weight.", "The d shell of Y is wide enough to take in part of the neighbours' states, so its weight in the filled states and at the Fermi level can be too high.", "The remaining notes are on the crystal's structure and ground state.", "r²SCAN puts the magnetic metals Cr, Fe and Co too low in energy beside many of their compounds, so one that has been made can seem unstable, most of all where that element is among its competing phases.", "r²SCAN can give a metal moments that are too large, or that the real one lacks, and can choose the wrong order."], "caution": "The crystal's structure or ground state is in some doubt; see the notes after the results.", "values": {"filled_shells": {"Y 4d": {"electrons_per_atom": 2.4, "centre_eV": -1.57, "lower_mark_eV": -3.9, "upper_mark_eV": -0.3}, "Fe 3d": {"electrons_per_atom": 6.7, "centre_eV": -2.2, "lower_mark_eV": -3.4, "upper_mark_eV": -0.4}, "Zn 3d": {"electrons_per_atom": 9.9, "centre_eV": -7.15, "lower_mark_eV": -7.2, "upper_mark_eV": -7.1}}, "states_at_the_fermi_level_per_eV_per_atom": 0.98, "mean_states_per_eV_per_atom_in_ranges_from_the_fermi_level": {"−1.5 to 0 eV": 0.99, "−0.3 to 0 eV": 1.21, "0 to 0.3 eV": 0.75, "0 to 1.5 eV": 0.71}, "shares_at_the_fermi_level_percent": {"Y 4d": 42, "Fe 3d": 35, "the rest": 22}, "states_at_the_fermi_level_per_eV_per_atom_of_its_element": {"Y 4d": 0.82, "Fe 3d": 1.37, "Zn 3d": 0.014}}, "structure": {"cell": {"a": 3.491, "c": 7.212}, "sites": [["Y", "2g", 0, 0, 0.2423], ["Fe", "1c", 0.5, 0.5, 0], ["Zn", "1d", 0.5, 0.5, 0.5]], "relaxed_in": "r²SCAN", "starting_structure": "a guess, made by putting other elements into a structure that a learned potential had relaxed, and scaling its cell"}, "ground_state": {"method": "r²SCAN", "program": "our DFT code", "energy_above_hull_meV_per_atom": 139, "magnetic_order": "ferromagnetic", "kind_of_order_is_decided_in_this_method": false}, "notes_on_the_results": {"notes": ["Within 1.5 eV of the Fermi level the density of states, per eV and atom and averaged over about 0.1 eV, is highest (1.31) at −0.25 eV. It stays above half of that from −0.83 to +0.88 eV. Within 1.5 eV of the Fermi level it is lowest (0.48) at +1.45 eV.", "The remaining notes are on the crystal's structure and ground state.", "The magnetic order is undecided, since the lowest states are too close to rank with confidence."]}, "run_times": {"this_property": ["Our DFT code, r²SCAN single point with density of states (4 atoms, 500 k-points, 3,249-point k-mesh for the density of states, spin-polarised): 41 s on 4 vCPUs (AMD EPYC)."]}}